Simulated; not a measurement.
{"subject": "A step of wet etching: the Si–C bond of Si(CH₂SiH₃)F₂–CH₂SiH₃, attacked in water by water, with 3 further water molecules", "context": "The cluster is a free molecule that stands for one site of SiC or SiCO, with no lattice to hold it. The etchant is met in rinses and every aqueous bath. Clusters and etchants are crossed systematically, so this needn't be a workable etch, and one step's rate isn't a film's etch rate.", "cluster_smiles": "F[Si:1](F)(C[SiH3])[CH2:2][SiH3]", "etchant_smiles": "[OH2:3]", "numbered_atoms": "1 is the centre, 2 leaves it, and 3 or an atom like it attacks. Protons on N, O, S and halogens are free to move, so the names are of the starting forms.", "total_charge": 0, "method": {"search": "A learned potential (OrbMol-v2), with a correction for the solvent that we fitted to DFT, searched at random for the complexes, intermediates and saddles, with protons passing directly or by way of the other molecules. It kept only paths on which the named etchant breaks the named bond, though a water may bind the centre too, and which leave the cluster's other bonds whole. So an attack by another of the molecules, on another bond or on a capping group may be faster. Most of that search ran on a quicker network that we taught to copy the potential, which then refined the lowest. All structures are closed shells, so no path by way of radicals, or of the solid's own electrons and holes, was searched.", "structures_and_vibrations": "B3LYP-D4 in PySCF, in a C-PCM continuum of water with SMD's radii (but at least 2 Å for metals), then converged the lowest candidates, followed each saddle downhill to both its ends by relaxations in short steps, and gave the vibrations, by differences of its forces. Its basis is def2-SVP on H to F, and def2-TZVP on heavier atoms without the main groups' f functions, with diffuse functions on N, chalcogens and halogens. Every structure, vibration and energy here is from DFT or beyond. ", "energies": "Final energies are single points by PySCF, in the def2-TZVPD basis with density fitting, in SMD's continuum of water at 25 °C, with SMD18's radii for Br and I and at least 2 Å for each metal. Elements past Kr have def2's scalar-relativistic core potentials, and there is no other relativity, no spin–orbit coupling and no counterpoise correction. The second continuum is C-PCM, with 1.2 times the van der Waals radii (1.32 Å for H, and at least 2.4 Å for metals) and no surface tensions. The values in a vacuum are on the same structures. There most ions with two or more negative charges don't bind their last electrons, which only the basis holds in. CCSD(T) is a composite estimate of its basis limit in a vacuum, with ωB97M-V's solvation energy added: Hartree–Fock in quadruple zeta, MP2's correlation extrapolated from triple and quadruple zeta (both by PySCF), and Psi4's DLPNO-CCSD(T) less its local MP2 in triple zeta, with its normal cut-offs, but for a tight one on pairs and looser ones on triples. The bases are jun-cc-pV(n+d)Z for H, B to F and Al to Cl, cc-pwCVnZ for the d block, and aug-cc-pwCVnZ less its highest diffuse shell for the heavier p block, with core potentials from Cu on. The d block's outer cores and the heavier p block's d shells are correlated, and other cores are frozen. On 14 small reactions of ours, the local approximation was 0.014 eV (0.6% of their mean size) from canonical CCSD(T) on average, and at most 0.04 eV (3%), and bound every complex a little too weakly.", "charges_and_bond_orders": "Charges, Wiberg's bond orders (both in intrinsic atomic orbitals) and frontier levels are ωB97M-V's in SMD. Atoms are numbered by their lines in that point's own structure, and angles are in degrees.", "free_energies": "A free energy adds to each method's energy the zero-point and thermal terms of a rigid rotor and harmonic oscillator, with Grimme's free-rotor entropy for soft modes, at 1 mol/L. Each state is the lowest arrangement that was found for it, with no symmetry number or entropy of conformers, so values are for one bond. Changes of conformer and of hydrogen bonds, the moves of protons away from an intermediate's centre or within the reactants' and products' complexes, and a metal's uptake of water are all taken to be fast.", "barriers_and_rates": "The barrier is the largest rise in free energy along the path, from the separate reactants, their complex, or any intermediate that is reached before that rise's top. B3LYP-D4, with estimated thermal terms, judges which minima off the path are so reached. But where such a minimum seemed deep enough to raise the barrier, and its way in lay within about 30 kJ/mol of that top, ωB97M-V at 25 °C settles it for all methods. Every method's barrier is along the path that is lowest by ωB97M-V, which needn't be its own lowest. Rates are Eyring's, with no tunnelling or recrossing. The continuum is that of pure water at 25 °C at every temperature, which is a rough stand-in for a hot or concentrated bath, and its own entropy is counted in the energy. Bringing molecules together costs a gas's entropy here, so a barrier from the separate reactants probably grows too fast with temperature, by roughly 15 kJ/mol in 100 K, and these rates give no reliable activation energy."}, "known_errors": "These calculations missed their check against measurements, in every method. On 31 measured rates of molecules in water, ωB97M-V's barriers are 13 kJ/mol (17%) off on average, which is over a hundredfold in rate. It orders 49 of 53 clearly different pairs of molecules' rates rightly, but its differences are about as far off as the measured ones are large. Against 19 etch rates of Si, Ge and their compounds, each taken as one site's barrier, it's 27 kJ/mol (30%) off, and orders only 16 of 21 clear pairs rightly, so it doesn't predict selectivities. Its 22 activation energies are 30 kJ/mol (51%) too low on average. No molecule tested an oxidation, fluoride's attack on Si, or any bond of Si or Ge but Si–O, and nothing tested HfO₂, ZrO₂, a low-k film or any III–V compound but AlN. In our own tests, three new searches in place of the one, with an earlier and less thorough way of following them up, moved 102 barriers by 4 kJ/mol (6%) on average, 13 of them by over 10, and by at most 26. Converging and vibrating the structures again in a triple-zeta basis on every atom moved 21 smaller cases' barriers by 1.2 kJ/mol (1.4%) on average, and by at most 4. The forces leave out the grid's response. Adding it, on a finer grid, moved 34 structures' free energies by 0.3 kJ/mol on average (0.4% of a typical barrier), and by at most 3.", "separate_reactants": {"about": "The zero of every level is the cluster alone at 1 mol/L, and the etchant together with its waters at 13.8 mol/L, which is pure water's 55.3 shared among such clusters, each in the continuum.", "cluster": {"centre": "Si2", "centre's_charge": 1.85, "centre's_neighbours": [{"atoms": "Si2–C6", "group": "CH₂(Si), which leaves", "length_ang": 1.836, "bond_order": 0.81, "charge": -1.15}, {"atoms": "Si2–F1", "group": "F", "length_ang": 1.623, "bond_order": 0.64, "charge": -0.58, "hydrogen_bonds_accepted": 0, "angle_from_the_leaving_atom": 109}, {"atoms": "Si2–F3", "group": "F", "length_ang": 1.623, "bond_order": 0.63, "charge": -0.58, "hydrogen_bonds_accepted": 0, "angle_from_the_leaving_atom": 109}, {"atoms": "Si2–C4", "group": "CH₂(Si)", "length_ang": 1.837, "bond_order": 0.82, "charge": -1.14, "angle_from_the_leaving_atom": 117}], "highest_filled_eV": -10.735, "lowest_empty_eV": 0.97}, "etchant_with_its_waters": {"molecules": "4 H₂O", "highest_filled_eV": -11.552}}, "mechanism": "direct: no adduct of the new group was found to lie on the path", "lowest_path_found": [{"point": "the reactants' complex", "molecules": "Si₃C₂H₁₀F₂ + 4 H₂O", "free_energy_at_25_C_kJ_per_mol": {"ωB97M-V": 25.1, "PBE0-D3(BJ)": 24.5, "r²SCAN-D4": 23.9, "LC-ωPBE-D3(BJ)": 25.7, "ωB97M-V in C-PCM": 29.9}, "energy_without_thermal_terms_by_ωB97M-V_kJ_per_mol": -21.0, "centre": "Si2", "centre's_charge": 1.84, "centre's_neighbours": [{"atoms": "Si2–C6", "group": "CH₂(Si), which leaves", "length_ang": 1.834, "bond_order": 0.83, "charge": -1.13}, {"atoms": "Si2–F1", "group": "F", "length_ang": 1.627, "bond_order": 0.63, "charge": -0.57, "hydrogen_bonds_accepted": 1, "angle_from_the_leaving_atom": 109}, {"atoms": "Si2–F3", "group": "F", "length_ang": 1.625, "bond_order": 0.63, "charge": -0.57, "hydrogen_bonds_accepted": 0, "angle_from_the_leaving_atom": 109}, {"atoms": "Si2–C4", "group": "CH₂(Si)", "length_ang": 1.833, "bond_order": 0.82, "charge": -1.13, "angle_from_the_leaving_atom": 118}]}, {"point": "saddle 1", "what": "Between the two ends of its descents, Si2–O10 forms, Si2–C6 breaks, H23 moves from O8 to O11, H24 moves from O9 to C6, H26 moves from O10 to O8 and H28 moves from O11 to O9.", "unstable_mode_per_cm": "1297i", "that_mode_mostly_changes": ["C6–H24", "O9–H24"], "free_energy_at_25_C_kJ_per_mol": {"ωB97M-V": 170.2, "PBE0-D3(BJ)": 164.7, "r²SCAN-D4": 152.3, "LC-ωPBE-D3(BJ)": 169.8, "ωB97M-V in C-PCM": 176.1}, "energy_without_thermal_terms_by_ωB97M-V_kJ_per_mol": 122.4, "centre": "Si2", "centre's_charge": 1.84, "centre's_neighbours": [{"atoms": "Si2–C6", "group": "CH₂(Si), which leaves", "length_ang": 2.192, "bond_order": 0.36, "charge": -1.13}, {"atoms": "Si2–F1", "group": "F", "length_ang": 1.71, "bond_order": 0.52, "charge": -0.64, "hydrogen_bonds_accepted": 0, "angle_from_the_leaving_atom": 173}, {"atoms": "Si2–F3", "group": "F", "length_ang": 1.647, "bond_order": 0.6, "charge": -0.59, "hydrogen_bonds_accepted": 0, "angle_from_the_leaving_atom": 87}, {"atoms": "Si2–C4", "group": "CH₂(Si)", "length_ang": 1.868, "bond_order": 0.77, "charge": -1.11, "angle_from_the_leaving_atom": 92}, {"atoms": "Si2–O10", "group": "OH", "length_ang": 1.688, "bond_order": 0.69, "charge": -0.87, "hydrogen_bonds_accepted": 1, "angle_from_the_leaving_atom": 85}], "other_changing_bonds": [{"atoms": "C6–H24", "length_ang": 1.405, "bond_order": 0.38}, {"atoms": "O9–H24", "length_ang": 1.254, "bond_order": 0.4}, {"atoms": "O9–H28", "length_ang": 1.02, "bond_order": 0.67}]}, {"point": "the products' complex", "molecules": "Si₂CH₆OF₂ + SiCH₆ + 3 H₂O", "free_energy_at_25_C_kJ_per_mol": {"ωB97M-V": -66.6, "PBE0-D3(BJ)": -63.2, "r²SCAN-D4": -71.9, "LC-ωPBE-D3(BJ)": -62.9, "ωB97M-V in C-PCM": -62.9}, "energy_without_thermal_terms_by_ωB97M-V_kJ_per_mol": -111.2, "centre": "Si2", "centre's_charge": 1.95, "centre's_neighbours": [{"atoms": "Si2–C6", "group": "CH₃(Si), which leaves", "length_ang": 3.887, "bond_order": 0, "charge": -0.88}, {"atoms": "Si2–F1", "group": "F", "length_ang": 1.616, "bond_order": 0.63, "charge": -0.58, "hydrogen_bonds_accepted": 0}, {"atoms": "Si2–F3", "group": "F", "length_ang": 1.613, "bond_order": 0.64, "charge": -0.58, "hydrogen_bonds_accepted": 0}, {"atoms": "Si2–C4", "group": "CH₂(Si)", "length_ang": 1.825, "bond_order": 0.81, "charge": -1.15}, {"atoms": "Si2–O11", "group": "OH", "length_ang": 1.609, "bond_order": 0.82, "charge": -0.91, "hydrogen_bonds_accepted": 1}]}], "barrier": {"at_25_C_kJ_per_mol": {"ωB97M-V": 170.2, "PBE0-D3(BJ)": 164.7, "r²SCAN-D4": 152.3, "LC-ωPBE-D3(BJ)": 169.8, "ωB97M-V in C-PCM": 176.1}, "range_over_the_methods_kJ_per_mol": 23.8, "that_range_as_percent_of_ωB97M-V's_barrier": 14, "by_ωB97M-V_it_runs": "from the separate reactants to saddle 1", "its_parts_by_ωB97M-V_kJ_per_mol": {"energy_in_a_vacuum": 148.5, "the_continuum": -26.1, "zero_point_energy": -1.3, "thermal_enthalpy": -2.9, "minus_T_times_entropy": 52.0}, "the_same_rise_by_the_structures'_B3LYP-D4_kJ_per_mol": 185.9}, "rates": [{"celsius": 25, "barrier_by_ωB97M-V_kJ_per_mol": 170.2, "log10_of_the_rate_per_second_in_pure_water": {"ωB97M-V": -17.0, "PBE0-D3(BJ)": -16.1, "r²SCAN-D4": -13.9, "LC-ωPBE-D3(BJ)": -17.0, "ωB97M-V in C-PCM": -18.1}}, {"celsius": 80, "barrier_by_ωB97M-V_kJ_per_mol": 180.1, "log10_of_the_rate_per_second_in_pure_water": {"ωB97M-V": -13.8, "PBE0-D3(BJ)": -13.0, "r²SCAN-D4": -11.1, "LC-ωPBE-D3(BJ)": -13.7, "ωB97M-V in C-PCM": -14.6}}, {"celsius": 160, "barrier_by_ωB97M-V_kJ_per_mol": 194.5, "log10_of_the_rate_per_second_in_pure_water": {"ωB97M-V": -10.5, "PBE0-D3(BJ)": -9.8, "r²SCAN-D4": -8.3, "LC-ωPBE-D3(BJ)": -10.5, "ωB97M-V in C-PCM": -11.2}}], "another_path": {"mechanism": "associative: the centre takes a new group, and the bond breaks afterwards", "points": ["the reactants' complex", {"point": "saddle 2", "what": "Between the two ends of its descents, Si2–O10 forms, H27 moves from O10 to O11 and H28 moves from O11 to O8.", "unstable_mode_per_cm": "304i", "that_mode_mostly_changes": ["O11–H28", "O8–H28"], "free_energy_at_25_C_kJ_per_mol": {"ωB97M-V": 86.1, "PBE0-D3(BJ)": 81.2, "r²SCAN-D4": 72.2, "LC-ωPBE-D3(BJ)": 82.9, "ωB97M-V in C-PCM": 96.3}, "energy_without_thermal_terms_by_ωB97M-V_kJ_per_mol": 32.1, "centre": "Si2", "centre's_charge": 1.75, "centre's_neighbours": [{"atoms": "Si2–C6", "group": "CH₂(Si), which leaves", "length_ang": 1.883, "bond_order": 0.77, "charge": -1.1}, {"atoms": "Si2–F1", "group": "F", "length_ang": 1.751, "bond_order": 0.46, "charge": -0.67, "hydrogen_bonds_accepted": 0, "angle_from_the_leaving_atom": 92}, {"atoms": "Si2–F3", "group": "F", "length_ang": 1.674, "bond_order": 0.57, "charge": -0.61, "hydrogen_bonds_accepted": 0, "angle_from_the_leaving_atom": 117}, {"atoms": "Si2–C4", "group": "CH₂(Si)", "length_ang": 1.881, "bond_order": 0.77, "charge": -1.09, "angle_from_the_leaving_atom": 123}, {"atoms": "Si2–O10", "group": "OH", "length_ang": 1.85, "bond_order": 0.47, "charge": -0.84, "hydrogen_bonds_accepted": 2, "angle_from_the_leaving_atom": 92}], "other_changing_bonds": [{"atoms": "O8–H28", "length_ang": 1.141, "bond_order": 0.49}, {"atoms": "O10–H27", "length_ang": 1.56, "bond_order": 0.18}, {"atoms": "O11–H27", "length_ang": 1.025, "bond_order": 0.66}, {"atoms": "O11–H28", "length_ang": 1.292, "bond_order": 0.35}]}, {"point": "intermediate 1", "what": "an adduct", "molecules": "Si₃C₂H₁₁OF₂⁻ + H₃O⁺ + 2 H₂O", "free_energy_at_25_C_kJ_per_mol": {"ωB97M-V": 53.3, "PBE0-D3(BJ)": 52.9, "r²SCAN-D4": 46.8, "LC-ωPBE-D3(BJ)": 52.5, "ωB97M-V in C-PCM": 63.4}, "energy_without_thermal_terms_by_ωB97M-V_kJ_per_mol": -2.0, "centre": "Si2", "centre's_charge": 1.75, "centre's_neighbours": [{"atoms": "Si2–C6", "group": "CH₂(Si), which leaves", "length_ang": 1.879, "bond_order": 0.77, "charge": -1.1}, {"atoms": "Si2–F1", "group": "F", "length_ang": 1.756, "bond_order": 0.45, "charge": -0.68, "hydrogen_bonds_accepted": 0, "angle_from_the_leaving_atom": 93}, {"atoms": "Si2–F3", "group": "F", "length_ang": 1.787, "bond_order": 0.41, "charge": -0.64, "hydrogen_bonds_accepted": 1, "angle_from_the_leaving_atom": 91}, {"atoms": "Si2–C4", "group": "CH₂(Si)", "length_ang": 1.878, "bond_order": 0.77, "charge": -1.1, "angle_from_the_leaving_atom": 123}, {"atoms": "Si2–O9", "group": "OH", "length_ang": 1.725, "bond_order": 0.63, "charge": -0.82, "hydrogen_bonds_accepted": 1, "angle_from_the_leaving_atom": 119}]}, {"point": "saddle 3", "what": "Between the two ends of its descents, Si2–C6 breaks and H26 moves from O10 to C6.", "unstable_mode_per_cm": "1246i", "that_mode_mostly_changes": ["O10–H26", "C6–H26"], "free_energy_at_25_C_kJ_per_mol": {"ωB97M-V": 172.9, "PBE0-D3(BJ)": 169.2, "r²SCAN-D4": 154.1, "LC-ωPBE-D3(BJ)": 172.7, "ωB97M-V in C-PCM": 178.1}, "energy_without_thermal_terms_by_ωB97M-V_kJ_per_mol": 121.8, "centre": "Si2", "centre's_charge": 1.8, "centre's_neighbours": [{"atoms": "Si2–C6", "group": "CH₃(Si), which leaves", "length_ang": 2.055, "bond_order": 0.48, "charge": -1.07}, {"atoms": "Si2–F1", "group": "F", "length_ang": 1.702, "bond_order": 0.5, "charge": -0.65, "hydrogen_bonds_accepted": 0, "angle_from_the_leaving_atom": 86}, {"atoms": "Si2–F3", "group": "F", "length_ang": 1.741, "bond_order": 0.47, "charge": -0.63, "hydrogen_bonds_accepted": 1, "angle_from_the_leaving_atom": 86}, {"atoms": "Si2–C4", "group": "CH₂(Si)", "length_ang": 1.866, "bond_order": 0.78, "charge": -1.11, "angle_from_the_leaving_atom": 114}, {"atoms": "Si2–O11", "group": "OH", "length_ang": 1.688, "bond_order": 0.71, "charge": -0.86, "hydrogen_bonds_accepted": 1, "angle_from_the_leaving_atom": 128}], "other_changing_bonds": [{"atoms": "C6–H26", "length_ang": 1.344, "bond_order": 0.44}, {"atoms": "O10–H26", "length_ang": 1.306, "bond_order": 0.34}]}, "the products' complex"], "barrier_at_25_C_kJ_per_mol": {"ωB97M-V": 172.9, "PBE0-D3(BJ)": 169.2, "r²SCAN-D4": 154.1, "LC-ωPBE-D3(BJ)": 172.7, "ωB97M-V in C-PCM": 178.1}}, "net_reaction": {"about": "That bond's reaction with the neutral reagent, between separate molecules in the continuum with no explicit water, each at 1 mol/L but for water, which is pure. Against eight measured equilibria, ωB97M-V's net reactions are 28 kJ/mol (109%) too favourable for the four in which HF replaces a borate's OH, and 6 (47%) off on average for the rest.", "smiles": "F[Si](F)(C[SiH3])C[SiH3] + O >> C[SiH3] + O[Si](F)(F)C[SiH3]", "free_energy_at_25_C_kJ_per_mol": {"ωB97M-V": -94.1, "PBE0-D3(BJ)": -87.2, "r²SCAN-D4": -97.6, "LC-ωPBE-D3(BJ)": -86.7, "CCSD(T)": -93.6, "ωB97M-V in C-PCM": -100.7}, "energy_without_thermal_terms_by_ωB97M-V_kJ_per_mol": -81.1}, "other_saddles_or_held_points": {"about": "These are the structures' own B3LYP-D4 energies, with no thermal terms, above the reactants' complex. None is on the paths above.", "list": [{"between": ["the reactants' complex", "an adduct"], "is_a_saddle": true, "energy_kJ_per_mol": 16.8, "changing_bonds_ang": ["Si–O 2.31"]}]}, "starts_in_the_search": 8635, "series": ["SiF–CH₂SiH₃, with F or CH₂SiH₃ on the centre, in which what changes is the number of CH₂SiH₃ groups on the centre", "Si(CH₂SiH₃)F₂–CH₂SiH₃ with each etchant"], "structures_ang": {"the separate cluster": ["F 1.136 -1.519 1.527", "Si 0.130 -0.770 0.498", "F -1.337 -1.204 1.040", "C 0.364 -1.466 -1.185", "Si -0.762 -0.843 -2.557", "C 0.324 1.046 0.689", "Si 0.230 1.783 2.417", "H 1.407 -1.263 -1.489", "H 0.254 -2.564 -1.122", "H -2.186 -1.106 -2.224", "H -0.587 0.619 -2.748", "H -0.437 -1.532 -3.831", "H -0.449 1.529 0.064", "H 1.300 1.324 0.250", "H 0.370 3.259 2.346", "H -1.074 1.462 3.052", "H 1.317 1.245 3.273"], "the reactants' complex": ["F 0.640 1.316 -1.715", "Si -0.525 0.225 -1.400", "F 0.115 -1.148 -1.988", "C -0.707 0.071 0.417", "Si -1.259 1.588 1.380", "C -2.020 0.649 -2.375", "Si -3.503 -0.505 -2.257", "O 1.689 -1.975 2.320", "O 3.078 0.798 -0.037", "O 2.574 -1.903 -0.284", "O 2.181 0.724 2.569", "H 0.260 -0.261 0.832", "H -1.434 -0.737 0.615", "H -0.303 2.707 1.189", "H -1.342 1.268 2.827", "H -2.598 2.032 0.915", "H -2.352 1.653 -2.051", "H -1.731 0.732 -3.438", "H -3.136 -1.872 -2.705", "H -4.604 0.000 -3.114", "H -3.985 -0.581 -0.855", "H 1.999 -2.051 1.383", "H 2.273 -2.557 2.829", "H 2.414 1.261 -0.571", "H 2.758 0.873 0.896", "H 2.781 -0.935 -0.280", "H 1.832 -1.991 -0.903", "H 2.012 -0.251 2.590", "H 2.893 0.871 3.210"], "saddle 1": ["F -2.953 0.641 -1.985", "Si -1.896 -0.011 -0.809", "F -3.196 -0.553 0.044", "C -1.085 -1.218 -1.982", "Si 0.436 -0.551 -2.845", "C -0.649 -0.663 0.872", "Si -1.213 0.358 2.317", "O 1.388 2.236 0.007", "O 1.523 -1.398 2.212", "O -1.225 1.514 -0.538", "O 3.050 0.395 1.128", "H -0.788 -2.142 -1.460", "H -1.810 -1.492 -2.767", "H 0.981 -1.549 -3.804", "H 1.508 -0.235 -1.864", "H 0.125 0.690 -3.602", "H -0.949 -1.714 0.789", "H 0.190 -0.371 0.230", "H -2.454 1.143 2.106", "H -0.147 1.316 2.708", "H -1.469 -0.540 3.476", "H 1.318 3.001 0.597", "H 2.430 1.047 0.704", "H 0.464 -1.087 1.615", "H 1.770 -2.293 1.921", "H 0.456 1.963 -0.168", "H -1.602 2.206 -1.105", "H 2.196 -0.754 1.796", "H 3.600 0.058 0.405"], "the products' complex": ["F -2.278 0.020 -2.825", "Si -1.301 0.518 -1.638", "F -2.320 1.284 -0.650", "C -0.035 1.648 -2.311", "Si 1.309 0.889 -3.388", "C 0.536 1.790 1.543", "Si -0.420 0.775 2.788", "O -1.883 -2.475 0.624", "O 1.788 -1.517 0.186", "O 0.401 -3.075 1.979", "O -0.670 -0.757 -0.887", "H 0.456 2.159 -1.464", "H -0.553 2.425 -2.901", "H 0.708 0.118 -4.506", "H 2.159 1.965 -3.956", "H 2.162 -0.022 -2.588", "H -0.106 2.567 1.098", "H 1.393 2.285 2.028", "H 0.429 -0.299 3.370", "H -1.611 0.133 2.175", "H -0.894 1.631 3.910", "H -1.117 -2.738 1.200", "H -2.504 -2.025 1.218", "H 0.921 1.153 0.733", "H 2.244 -0.761 0.584", "H 0.981 -2.513 1.406", "H 0.414 -2.640 2.845", "H 0.999 -1.132 -0.255", "H -1.207 -1.408 -0.321"], "saddle 2": ["F 1.858 -0.916 -2.162", "Si 0.749 -0.736 -0.819", "F -0.278 -1.762 -1.653", "C 0.646 1.121 -1.100", "Si -0.318 1.667 -2.602", "C 1.967 -1.537 0.373", "Si 1.818 -3.393 0.503", "O -2.024 2.465 1.767", "O -0.025 1.049 2.488", "O -0.570 -0.629 0.474", "O -2.756 0.717 0.253", "H 1.673 1.500 -1.241", "H 0.219 1.637 -0.226", "H -0.304 3.150 -2.740", "H 0.232 1.098 -3.860", "H -1.747 1.255 -2.515", "H 1.832 -1.128 1.387", "H 3.000 -1.317 0.055", "H 0.452 -3.791 0.943", "H 2.780 -3.955 1.491", "H 2.081 -4.057 -0.801", "H -1.720 3.258 1.294", "H -1.188 1.989 2.140", "H -0.168 0.345 1.791", "H -0.151 0.608 3.342", "H -0.836 -1.497 0.815", "H -1.911 0.138 0.256", "H -2.421 1.711 1.007", "H -2.889 1.011 -0.663"], "intermediate 1": ["F 1.743 1.882 -1.011", "Si 0.625 1.127 0.114", "F -0.503 0.174 1.120", "C 1.841 1.256 1.540", "Si 3.011 -0.191 1.682", "C -0.702 2.419 -0.201", "Si -1.844 2.013 -1.619", "O -2.814 -2.247 -1.669", "O 0.680 -0.264 -0.903", "O -0.415 -2.507 -0.706", "O -0.589 -2.363 1.862", "H 2.456 2.164 1.425", "H 1.296 1.334 2.495", "H 3.814 -0.369 0.442", "H 2.282 -1.464 1.932", "H 3.972 -0.008 2.806", "H -1.328 2.543 0.699", "H -0.234 3.391 -0.425", "H -2.859 3.082 -1.831", "H -2.591 0.748 -1.376", "H -1.099 1.852 -2.896", "H -3.033 -1.300 -1.648", "H -2.874 -2.496 -2.606", "H -0.506 -2.611 0.306", "H 1.263 -0.156 -1.669", "H 0.044 -1.571 -0.821", "H -1.353 -2.428 -1.093", "H 0.240 -2.629 2.291", "H -0.523 -1.383 1.761"], "saddle 3": ["F 0.501 -1.673 0.366", "Si 0.023 -0.084 0.746", "F -0.427 1.597 0.791", "C 0.445 -0.171 2.562", "Si -0.987 -0.692 3.648", "C 1.577 0.513 -0.458", "Si 2.780 -0.269 -1.708", "O -1.401 2.586 -1.621", "O -1.861 -1.693 -2.138", "O -0.161 0.349 -2.411", "O -1.548 -0.492 0.279", "H 1.262 -0.894 2.724", "H 0.791 0.813 2.919", "H -2.130 0.249 3.518", "H -1.469 -2.052 3.288", "H -0.585 -0.720 5.080", "H 2.101 0.164 0.453", "H 1.679 1.606 -0.470", "H 2.857 0.586 -2.916", "H 2.327 -1.626 -2.090", "H 4.132 -0.363 -1.104", "H -0.785 -0.432 -2.438", "H -1.163 2.415 -0.687", "H -1.443 -2.566 -2.191", "H -1.842 -1.449 -1.181", "H 0.588 0.293 -1.343", "H -0.715 1.167 -2.267", "H -2.371 2.592 -1.637", "H -2.174 0.248 0.286"]}, "run_times": ["search by a learned potential (OrbMol-v2) plus a model of solvation (29 atoms): 857 s on 32 vCPUs (Intel Xeon).", "convergence of saddles, with the descents to their ends, by B3LYP-D4 in C-PCM water, in PySCF, 5 runs (29 atoms): 582 to 1,921 s each on 8 vCPUs (AMD EPYC).", "relaxation of the lowest candidates by B3LYP-D4 in C-PCM water, in PySCF, 3 runs (29 atoms): 438 to 813 s each on 8 vCPUs (AMD EPYC).", "vibrations by B3LYP-D4 in C-PCM water, in PySCF, 7 runs (29 atoms): 418 to 643 s each on 32 vCPUs (AMD EPYC).", "def2-TZVPD single points in PySCF, in four functionals in SMD water, and in ωB97M-V also in C-PCM and a vacuum, 13 runs (3 to 29 atoms): 18 to 1,026 s each on 4 vCPUs (AMD EPYC, Intel Xeon).", "search by a learned potential (OrbMol-v2) plus a model of solvation, 3 runs (12 to 17 atoms): 29 to 287 s each on 16 vCPUs (AMD EPYC).", "relaxation of the lowest candidates by B3LYP-D4 in C-PCM water, in PySCF, 5 runs (3 to 17 atoms): 17 to 158 s each on 4 vCPUs (AMD EPYC, Intel Xeon).", "vibrations by B3LYP-D4 in C-PCM water, in PySCF (17 atoms): 193 s on 16 vCPUs (AMD EPYC).", "vibrations by B3LYP-D4 in C-PCM water, in PySCF, 4 runs (3 to 12 atoms): 7 to 235 s each on 4 vCPUs (AMD EPYC, Intel Xeon).", "search by a learned potential (OrbMol-v2) plus a model of solvation, 2 runs (3 to 8 atoms): 10 to 21 s each on 4 vCPUs (AMD EPYC, Intel Xeon)."]}